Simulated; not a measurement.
{"formula": "Sc6Rh7Al16", "space_group": "Fm-3m", "property": "shifts of the vibrations at Γ with pressure", "method": {"name": "harmonic modes at Γ, from force constants by perturbation theory in r²SCAN, in cells with 2% less and more volume, with the shape and atoms relaxed", "program": "The DFT code, with our own scripts for the modes and their slopes", "known_error": "In our only test on a metal, Sb, the slope was nearly twice the measured one, while in 14 insulators without moments, half of 62 measured slopes, all under 10 cm⁻¹ per GPa, were met within 0.4."}, "notes": ["A Grüneisen parameter is −d ln ν/d ln V, and a slope is that times the frequency over the bulk modulus, both at zero pressure and 0 K.", "In our tests, two codes' Grüneisen parameters differed by up to 0.15 for lines above 170 cm⁻¹, and mostly by up to 0.4 for those from 90 to 150, and none under 90 was compared. For a line near 90 cm⁻¹ that pressure softens fast, they were −5.9 and −4.4.", "In our tests on 20 non-magnetic metals in r²SCAN, 1.5 times the k-points along each axis changed the highest line's Grüneisen parameter by 3% or less in 18, and by 10 and 14% in the other two.", "The k-points can move a metal's low modes far: in our tests a denser mesh raised one by half in one metal, and made a large imaginary one real in another."], "caution": "Some of these results are doubtful; see the notes after them.", "values": {"highest_mode_slope_cm-1_per_GPa": 4.7, "highest_mode_gruneisen_parameter": 1.68, "least_gruneisen_parameter_of_modes_from_50_cm-1": 0.9, "modes": [{"frequency_cm-1": 70, "symmetry": "T2u", "allowed_in": "neither Raman nor infrared", "gruneisen_parameter": 2.3, "slope_cm-1_per_GPa": 1.1, "kinetic_energy_and_motion": "Rh 85%"}, {"frequency_cm-1": 109, "symmetry": "T1u", "allowed_in": "infrared", "gruneisen_parameter": 2.0, "slope_cm-1_per_GPa": 1.6, "kinetic_energy_and_motion": "Rh 90%"}, {"frequency_cm-1": 112, "symmetry": "T2u", "allowed_in": "neither Raman nor infrared", "gruneisen_parameter": 2.6, "slope_cm-1_per_GPa": 2.1, "kinetic_energy_and_motion": "Rh 93%"}, {"frequency_cm-1": 113, "symmetry": "Eg", "allowed_in": "Raman", "gruneisen_parameter": 0.9, "slope_cm-1_per_GPa": 0.7, "kinetic_energy_and_motion": "Sc 86%"}, {"frequency_cm-1": 121, "symmetry": "T1u", "allowed_in": "infrared", "gruneisen_parameter": 1.6, "slope_cm-1_per_GPa": 1.4, "kinetic_energy_and_motion": "Rh 50%, Sc 39%"}, {"frequency_cm-1": 147, "symmetry": "T2g", "allowed_in": "Raman", "gruneisen_parameter": 1.6, "slope_cm-1_per_GPa": 1.7, "kinetic_energy_and_motion": "Sc 61%, Al 39%"}, {"frequency_cm-1": 155, "symmetry": "T1u", "allowed_in": "infrared", "gruneisen_parameter": 2.3, "slope_cm-1_per_GPa": 2.5, "kinetic_energy_and_motion": "Rh 59%, Sc 29%"}, {"frequency_cm-1": 160, "symmetry": "Eu", "allowed_in": "neither Raman nor infrared", "gruneisen_parameter": 1.3, "slope_cm-1_per_GPa": 1.5, "kinetic_energy_and_motion": "Rh 88%"}, {"frequency_cm-1": 172, "symmetry": "A1g", "allowed_in": "Raman", "gruneisen_parameter": 1.56, "slope_cm-1_per_GPa": 1.9, "kinetic_energy_and_motion": "Sc 97%"}, {"frequency_cm-1": 174, "symmetry": "T1u", "allowed_in": "infrared", "gruneisen_parameter": 1.9, "slope_cm-1_per_GPa": 2.4, "kinetic_energy_and_motion": "Rh 59%, Sc 33%"}, {"frequency_cm-1": 182, "symmetry": "T1g", "allowed_in": "neither Raman nor infrared", "gruneisen_parameter": 1.89, "slope_cm-1_per_GPa": 2.5, "kinetic_energy_and_motion": "Sc 84%, Al 16%"}, {"frequency_cm-1": 183, "symmetry": "T2u", "allowed_in": "neither Raman nor infrared", "gruneisen_parameter": 1.94, "slope_cm-1_per_GPa": 2.6, "kinetic_energy_and_motion": "Sc 77%"}, {"frequency_cm-1": 190, "symmetry": "T1u", "allowed_in": "infrared", "gruneisen_parameter": 1.38, "slope_cm-1_per_GPa": 1.9, "kinetic_energy_and_motion": "Rh 59%, Sc 30%"}, {"frequency_cm-1": 209, "symmetry": "A2u", "allowed_in": "neither Raman nor infrared", "gruneisen_parameter": 2.01, "slope_cm-1_per_GPa": 3.0, "kinetic_energy_and_motion": "Al 57%, Rh 43%"}, {"frequency_cm-1": 223, "symmetry": "A2u", "allowed_in": "neither Raman nor infrared", "gruneisen_parameter": 1.79, "slope_cm-1_per_GPa": 2.9, "kinetic_energy_and_motion": "Rh 57%, Al 43%"}, {"frequency_cm-1": 235, "symmetry": "Eu", "allowed_in": "neither Raman nor infrared", "gruneisen_parameter": 1.34, "slope_cm-1_per_GPa": 2.3, "kinetic_energy_and_motion": "Al 100%"}, {"frequency_cm-1": 238, "symmetry": "T2g", "allowed_in": "Raman", "gruneisen_parameter": 1.59, "slope_cm-1_per_GPa": 2.8, "kinetic_energy_and_motion": "Al 81%, Sc 19%"}, {"frequency_cm-1": 242, "symmetry": "T1g", "allowed_in": "neither Raman nor infrared", "gruneisen_parameter": 1.4, "slope_cm-1_per_GPa": 2.5, "kinetic_energy_and_motion": "Al 90%"}, {"frequency_cm-1": 253, "symmetry": "T1u", "allowed_in": "infrared", "gruneisen_parameter": 1.48, "slope_cm-1_per_GPa": 2.7, "kinetic_energy_and_motion": "Al 73%, Sc 23%"}, {"frequency_cm-1": 258, "symmetry": "A1g", "allowed_in": "Raman", "gruneisen_parameter": 1.6, "slope_cm-1_per_GPa": 3.0, "kinetic_energy_and_motion": "Al 99%"}, {"frequency_cm-1": 262, "symmetry": "T2g", "allowed_in": "Raman", "gruneisen_parameter": 1.59, "slope_cm-1_per_GPa": 3.0, "kinetic_energy_and_motion": "Al 96%"}, {"frequency_cm-1": 272, "symmetry": "T1u", "allowed_in": "infrared", "gruneisen_parameter": 1.81, "slope_cm-1_per_GPa": 3.5, "kinetic_energy_and_motion": "Al 70%, Rh 17%"}, {"frequency_cm-1": 275, "symmetry": "T2u", "allowed_in": "neither Raman nor infrared", "gruneisen_parameter": 1.67, "slope_cm-1_per_GPa": 3.3, "kinetic_energy_and_motion": "Al 88%"}, {"frequency_cm-1": 282, "symmetry": "Eg", "allowed_in": "Raman", "gruneisen_parameter": 1.49, "slope_cm-1_per_GPa": 3.0, "kinetic_energy_and_motion": "Al 86%"}, {"frequency_cm-1": 297, "symmetry": "T1u", "allowed_in": "infrared", "gruneisen_parameter": 1.71, "slope_cm-1_per_GPa": 3.7, "kinetic_energy_and_motion": "Al 89%"}, {"frequency_cm-1": 302, "symmetry": "T2g", "allowed_in": "Raman", "gruneisen_parameter": 1.49, "slope_cm-1_per_GPa": 3.3, "kinetic_energy_and_motion": "Al 86%"}, {"frequency_cm-1": 307, "symmetry": "A2u", "allowed_in": "neither Raman nor infrared", "gruneisen_parameter": 1.68, "slope_cm-1_per_GPa": 3.7, "kinetic_energy_and_motion": "Al 100%"}, {"frequency_cm-1": 347, "symmetry": "T1g", "allowed_in": "neither Raman nor infrared", "gruneisen_parameter": 1.54, "slope_cm-1_per_GPa": 3.9, "kinetic_energy_and_motion": "Al 94%"}, {"frequency_cm-1": 362, "symmetry": "T2u", "allowed_in": "neither Raman nor infrared", "gruneisen_parameter": 1.6, "slope_cm-1_per_GPa": 4.2, "kinetic_energy_and_motion": "Al 87%"}, {"frequency_cm-1": 367, "symmetry": "A1g", "allowed_in": "Raman", "gruneisen_parameter": 1.64, "slope_cm-1_per_GPa": 4.3, "kinetic_energy_and_motion": "Al 98%"}, {"frequency_cm-1": 369, "symmetry": "Eu", "allowed_in": "neither Raman nor infrared", "gruneisen_parameter": 1.69, "slope_cm-1_per_GPa": 4.5, "kinetic_energy_and_motion": "Al 89%"}, {"frequency_cm-1": 380, "symmetry": "Eg", "allowed_in": "Raman", "gruneisen_parameter": 1.43, "slope_cm-1_per_GPa": 3.9, "kinetic_energy_and_motion": "Al 100%"}, {"frequency_cm-1": 387, "symmetry": "T2g", "allowed_in": "Raman", "gruneisen_parameter": 1.51, "slope_cm-1_per_GPa": 4.2, "kinetic_energy_and_motion": "Al 98%"}, {"frequency_cm-1": 388, "symmetry": "T1u", "allowed_in": "infrared", "gruneisen_parameter": 1.68, "slope_cm-1_per_GPa": 4.7, "kinetic_energy_and_motion": "Al 93%"}], "bulk_modulus_GPa": 138}, "structure": {"cell": {"a": 12.3}, "sites": [["Sc", "24e", 0.2949, 0, 0], ["Rh", "4a", 0, 0, 0], ["Rh", "24d", 0, 0.25, 0.25], ["Al", "32f", 0.1197, 0.1197, 0.1197], ["Al", "32f", 0.3327, 0.3327, 0.3327]], "relaxed_in": "r²SCAN", "starting_structure": "a calculated one from the Materials Project"}, "ground_state": {"method": "r²SCAN", "program": "dft", "energy_above_hull_meV_per_atom": 4, "magnetic_order": "none"}, "notes_on_the_results": {"notes": ["If it's really a metal, free electrons largely hide the infrared lines.", "A separate calculation of its harmonic spectrum, by frozen waves, found no imaginary mode at its own wavevectors."]}, "run_times": {"this_property": ["r²SCAN relaxation in a fixed cell, 3 runs (29 atoms, 6×6×6 k-mesh): from 17 s to 27 s (both of those: 3 steps) on 16 vCPUs (AMD EPYC), summing to 68 s.", "r²SCAN DFPT Γ-point phonons with their ground state, 3 runs (29 atoms, 6×6×6 k-mesh): 38 to 52 min each on 16 vCPUs (AMD EPYC), summing to 2.2 h.", "Together these used 36 vCPU-hours."]}}